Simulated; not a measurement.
{"formula": "Zn3BeO4", "space_group": "Pmn2_1", "property": "surface energy and band edges", "of": {"face": "(0 1 0)", "termination": "O, with Zn at 0.18 Å beneath it as cut"}, "method": {"name": "r²SCAN on a slab, with HSE06 for the band edges that are marked so", "program": "dft", "known_error": "In our tests on ten faces, ionisation energies were on average 0.4 eV off in HSE06 and 0.8 in r²SCAN, and up to 1.1 and 1.7 too low (MgO), and seven faces' affinities 0.3 and 0.4 eV off on average, and up to 0.9 and 1.2; the surface energy is untested."}, "notes": ["The band edges are the crystal's own, and leave out the face's states in the gap.", "The cut breaks 6.5 Be–O (1.66 Å) and 6.5 Zn–O (1.96 Å) bonds per nm², for the two new faces together.", "The slab is bare and stoichiometric. A learned potential (PET-OMat) chose its cut and starting positions, from which r²SCAN relaxed it, with its middle held. A reconstruction may have been missed.", "The remaining notes are on the crystal's structure and ground state.", "The gap of an oxide of Zn, Cd, In or tetravalent Sn in r²SCAN is often half the real one."], "caution": "The crystal's structure or ground state is in some doubt; see the notes after the results.", "values": {"surface_energy_J_per_m2": 1.15, "ionisation_energy_eV": 6.63, "electron_affinity_eV": 4.42, "ionisation_energy_hse06_eV": 7.47, "electron_affinity_hse06_eV": 3.98, "gap_at_face_eV": 1.66, "filled_surface_states_above_valence_top_eV": 0.56, "tensile_surface_stress_averaged_over_directions_N_per_m": -1.4, "outer_atoms_move_out_from_slab_middle_A": {"O": -0.06}}, "structure": {"cell": {"a": 6.163, "b": 5.35, "c": 5.011}, "sites": [["Zn", "2a", 0, 0.1536, 0], ["Zn", "4b", 0.2476, 0.3283, 0.4979], ["Be", "2a", 0, 0.8273, 0.4966], ["O", "2a", 0, 0.1199, 0.6066], ["O", "2a", 0, 0.8229, 0.1689], ["O", "4b", 0.2231, 0.6817, 0.6047]], "relaxed_in": "r²SCAN", "starting_structure": "a calculated one from the Alexandria database", "slab": {"atoms": 48, "thickness_A": 16.1, "surface_cell": {"a": 5.01, "b": 6.16, "gamma": 90.0}}}, "ground_state": {"method": "r²SCAN", "program": "dft", "energy_above_hull_meV_per_atom": 23, "magnetic_order": "none"}, "notes_on_the_results": {"notes": ["Another cut of this face gives 1.25 J/m².", "The remaining notes are on the crystal's structure and ground state.", "Learned potentials relaxed some other structures of this formula and put them higher, and DFT didn't calculate them, so one may still be lower."]}, "run_times": {"this_property": ["The learned potential PET-OMat, first guess at the structure, which DFT may not use (16 atoms): 11 s on 4 vCPUs (Intel Xeon).", "The learned potential PET-OMat, screening and relaxations of candidate slabs, 4 runs (at most 128 atoms): from 60 s (1 face) to 5.9 min (13 faces) on 16 vCPUs, summing to 9.8 min.", "r²SCAN relaxation in a fixed cell, 8 runs (cell with vacuum): from 14 s (32 atoms, 12 k-points, 4 steps) to 46 s (80 atoms, 8 k-points, 4 steps) on 16 vCPUs (AMD EPYC), summing to 3.2 min.", "r²SCAN single point, 11 runs: from 11 s (16 atoms, 72 k-points) to 46 s (48 atoms, 16 k-points, cell with vacuum) on 4 vCPUs (AMD EPYC), summing to 4.9 min.", "r²SCAN single point, 5 runs (cell with vacuum): from 18 s (32 atoms, 16 k-points) to 39 s (80 atoms, 12 k-points) on 16 vCPUs (AMD EPYC), summing to 2.0 min.", "r²SCAN single point with band energies, 4 runs (cell with vacuum): from 30 s (48 atoms, 16 k-points, bands at 22 k-points) to 87 s (80 atoms, 12 k-points, bands at 22 k-points) on 16 vCPUs (AMD EPYC), summing to 3.2 min.", "r²SCAN single point with band energies, 2 runs (16 atoms, bands at 1 k-point): 10 s (54 k-points) and 11 s (64 k-points) on 4 vCPUs (AMD EPYC).", "HSE06 single point (16 atoms, 64 k-points): 20 s on 16 vCPUs (AMD EPYC).", "HSE06 single point, 4 runs (cell with vacuum): from 1.8 min (32 atoms, 6 k-points) to 6.7 min (48 atoms, 6 k-points) on 16 vCPUs (AMD EPYC), summing to 14 min.", "Together these used 9.0 vCPU-hours.", "These runs were for 4 cuts of its faces together."]}}